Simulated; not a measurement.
{"material": "amorphous SiO₂/largely crystalline HfO₂ with an oxide layer of 75% Sn and 25% Na", "family": "dipole layers between amorphous silica and largely crystalline hafnia", "design": {"dopant": "Na", "codopant": "Sn", "share": 75}, "added_cations_1e14_per_cm2": {"Na": 1.81, "Sn": 5.44}, "method": "Learned potentials made this structure. NEP89 quenched the two films, and PET-MAD relaxed them, and then, with every mass set to 25 u, melted the middle of the stack at 5000 K, held it at 3200 K for 4.5 ps, cooled it to 1400 K in 9 ps and then to 100 K, and relaxed it. r²SCAN at 500 eV (PAW, Γ point, dipole correction) then relaxed it for up to 12 steps, towards 0.12 eV/Å. Atoms tagged 0 stayed where the potentials put them, and those tagged 2 moved as one body. The undoped stacks' and crystalline oxides' values were calculated beforehand in the DFT code, with the same PAW files. A threshold shift is the vacuum step of a blank, which is the same stack with a layer of HfO₂, less this stack's.", "check_against_measurements": "This method missed its check: for six elements, differences between mean shifts were 0.32 V off, where 0.25 was allowed and predicting no change gives 0.44. That supports a large change's direction, and not its size. The other quantities are unchecked. No measured shift was compared for Na. No measured shift was compared for Sn.", "limits": "There is no silicon channel, gate metal or fixed charge, and the layer was put at the interface by hand. The potentials have no explicit long-range electrostatics. PET-MAD's energies favour large dipoles more than r²SCAN's do, so it probably exaggerates differences between layers. The slab's free faces can set its gap. The melt's height is fixed by an assumed volume for each oxide, which the added thickness mostly repeats.", "note": "This is one small glass. Its step scatters from glass to glass by 0.6 to 1.2 V, depending on the layer, so only the mean of many is a prediction. A state's shares are as the DFT code divides it among the atoms, and another division would give other shares.", "zero_of_the_shifts": "The blank only adds HfO₂ to HfO₂, which should shift nothing, yet its vacuum step lies 0.26 ± 0.05 V from that of the stack with no layer, for an unknown cause. So the zero of these shifts is unsure by about that much, and those from the blank were mostly more negative than the measured ones.", "threshold_shift_of_all_cells_V": {"mean": -0.454, "standard_error": 0.077, "cells": 123, "mean_from_the_stack_with_no_layer": -0.196}, "r2SCAN": {"vacuum_step_hafnia_less_silica_eV": -1.379, "slab_gap_eV": 3.19, "highest_filled_state_shares": {"O": 0.95, "Si": 0.0, "Hf": 0.05, "Sn": 0.0, "Na": 0.0}, "lowest_empty_state_shares": {"O": 0.6, "Si": 0.02, "Hf": 0.04, "Sn": 0.32, "Na": 0.02}, "threshold_shift_V": 0.208, "largest_force_left_eV_per_angstrom": 0.116, "dopants": {"Na": {"effective_coordination_number": 4.31, "oxygen_bond_angstrom": 2.452, "share_of_its_oxygens_on_Si": 0.7, "share_of_its_oxygens_on_Hf": 0.4}, "Sn": {"effective_coordination_number": 4.45, "oxygen_bond_angstrom": 1.98, "share_of_its_oxygens_on_Si": 0.45, "share_of_its_oxygens_on_Hf": 0.41}}, "Si_O_Si_bridges": 41, "oxygens_on_one_Si": 14, "O_O_bonds": 0}, "structure_from_the_learned_potentials": {"cell_angstrom": [10.5, 10.5, 29.0], "elements": "O O O O O Si Si O O O O O O O Si O O Si O O O Si Si Si Si O O Si O O O Si O Si O O O O O O O Si O O O Si O Si O O Si Si O O Si O Si O O Si Si O O O Si O Si O O Si O Si Hf Hf Hf Hf Hf O O O O Hf O O Hf O Hf Hf Hf O O O O Hf O Hf O O O O O O O O O O O O O O O Hf Hf O Hf O Hf O O O Hf O Hf O O O O Hf O Hf O Hf Hf Hf O O O O O O O O O Hf Sn Sn O O O O O O O Na Na O O O Sn O O Sn O Sn Sn", "tags": "111011110011111000011110100010110000011011011000010000010010110001100001212121212122212122111222111222212211211212212212111122111111212212212211111111111111111111111", "positions_angstrom": [[3.073, 6.356, 12.762], [2.478, 10.199, 10.451], [10.133, 4.348, 12.353], [6.349, 4.383, 5.81], [7.018, 8.819, 9.475], [3.502, 7.473, 11.736], [10.445, 4.366, 13.964], [5.071, 7.352, 11.326], [3.03, 7.819, 6.163], [0.044, 4.913, 8.541], [10.149, 0.182, 10.127], [10.359, 2.888, 14.605], [3.443, 8.949, 12.462], [5.955, 4.902, 11.476], [2.295, 10.073, 12.057], [4.617, 9.996, 6.331], [5.6, 1.878, 5.817], [1.66, 4.864, 8.597], [2.139, 3.711, 7.565], [2.517, 7.605, 10.451], [8.004, 9.408, 11.804], [5.408, 3.408, 11.763], [2.463, 8.893, 9.454], [7.954, 4.515, 6.075], [6.221, 6.312, 10.801], [3.749, 8.804, 8.512], [10.024, 2.492, 7.496], [2.183, 3.877, 5.944], [5.845, 2.548, 10.427], [4.959, 3.397, 7.89], [1.22, 2.581, 11.107], [10.154, 3.044, 11.367], [3.728, 3.622, 5.514], [8.817, 10.15, 6.211], [9.662, 0.844, 5.479], [1.021, 2.878, 5.349], [1.15, 9.013, 8.509], [9.371, 1.929, 12.215], [6.274, 6.348, 9.186], [2.187, 6.271, 8.002], [1.495, 4.763, 14.233], [4.02, 1.449, 16.691], [5.723, 0.973, 8.289], [9.54, 8.258, 9.849], [3.458, 2.142, 9.593], [6.803, 7.678, 8.362], [1.872, 5.429, 5.536], [10.202, 9.527, 8.993], [5.679, 7.827, 7.193], [2.599, 0.753, 13.112], [5.149, 3.364, 6.262], [10.038, 2.383, 5.868], [9.385, 9.998, 7.712], [8.171, 4.303, 7.69], [5.798, 0.552, 6.707], [3.777, 3.366, 11.849], [9.48, 3.697, 8.438], [8.848, 3.365, 5.329], [2.36, 4.573, 10.009], [4.233, 8.568, 6.998], [8.12, 8.339, 10.609], [9.314, 3.258, 9.984], [7.244, 10.468, 6.328], [8.555, 5.945, 5.558], [9.135, 7.288, 6.278], [6.488, 5.306, 15.588], [5.003, 2.244, 9.049], [8.223, 7.359, 7.636], [0.26, 7.228, 6.455], [1.817, 6.752, 6.491], [8.934, 8.699, 5.476], [2.687, 3.116, 10.668], [1.101, 1.361, 23.235], [5.045, 4.89, 19.531], [3.696, 3.112, 22.15], [7.762, 7.895, 19.062], [8.944, 6.611, 22.127], [7.589, 2.692, 16.035], [2.579, 4.86, 21.855], [4.61, 7.793, 17.601], [7.824, 4.862, 21.842], [2.764, 6.64, 17.792], [5.066, 3.116, 23.624], [7.509, 10.106, 23.66], [6.361, 1.36, 23.246], [0.798, 9.578, 12.54], [3.697, 6.613, 22.148], [8.117, 3.154, 18.177], [8.942, 10.111, 22.126], [2.253, 3.109, 23.671], [2.682, 1.79, 17.554], [9.168, 6.717, 20.04], [3.737, 0.207, 15.715], [6.361, 4.861, 23.244], [10.311, 3.111, 23.602], [1.105, 4.859, 23.237], [1.159, 3.308, 19.378], [6.332, 9.404, 19.315], [0.492, 0.445, 15.764], [5.106, 1.368, 21.665], [5.106, 8.362, 21.663], [7.51, 6.612, 23.658], [2.252, 6.612, 23.664], [2.074, 8.404, 15.002], [7.825, 8.361, 21.84], [10.353, 1.365, 21.645], [7.577, 7.502, 16.971], [8.944, 3.424, 19.99], [10.354, 8.365, 21.647], [3.731, 4.953, 18.095], [6.384, 6.449, 19.314], [6.362, 8.359, 23.242], [0.532, 8.362, 19.565], [7.509, 3.112, 23.66], [1.105, 8.362, 23.235], [3.844, 6.629, 20.068], [3.694, 10.114, 22.147], [5.065, 10.114, 23.619], [2.446, 8.458, 18.782], [2.25, 10.112, 23.668], [2.182, 1.665, 19.458], [1.19, 6.286, 16.467], [5.773, 1.203, 19.535], [3.897, 10.412, 20.009], [10.312, 6.612, 23.601], [5.065, 6.613, 23.624], [3.888, 2.84, 20.045], [4.508, 8.509, 19.489], [8.685, 0.101, 14.042], [9.666, 6.509, 16.405], [6.248, 3.321, 18.981], [10.396, 4.826, 19.561], [8.942, 3.112, 22.127], [9.409, 0.182, 18.352], [2.578, 1.364, 21.852], [10.353, 4.86, 21.649], [8.963, 9.582, 19.983], [2.58, 8.365, 21.854], [5.104, 4.866, 21.664], [7.736, 1.246, 18.968], [10.309, 10.117, 23.601], [7.825, 1.361, 21.849], [4.386, 2.786, 15.823], [9.313, 1.5, 15.474], [2.254, 6.537, 14.557], [5.669, 7.029, 16.083], [9.791, 8.361, 17.986], [3.788, 6.289, 15.772], [6.034, 2.926, 13.18], [9.485, 5.306, 14.85], [9.703, 2.029, 17.472], [1.124, 6.39, 19.14], [6.242, 8.43, 14.746], [5.766, 9.385, 12.706], [1.704, 3.533, 16.402], [5.184, 1.037, 17.713], [8.33, 10.396, 16.652], [7.656, 6.926, 11.266], [2.043, 10.31, 14.832], [0.814, 0.06, 19.204], [9.269, 4.92, 17.806], [9.598, 0.022, 12.092], [9.601, 7.932, 15.041], [6.049, 3.487, 15.081], [8.062, 9.044, 15.257]]}, "structure_after_r2SCAN": {"cell_angstrom": [10.5, 10.5, 29.0], "elements": "O O O O O Si Si O O O O O O O Si O O Si O O O Si Si Si Si O O Si O O O Si O Si O O O O O O O Si O O O Si O Si O O Si Si O O Si O Si O O Si Si O O O Si O Si O O Si O Si Hf Hf Hf Hf Hf O O O O Hf O O Hf O Hf Hf Hf O O O O Hf O Hf O O O O O O O O O O O O O O O Hf Hf O Hf O Hf O O O Hf O Hf O O O O Hf O Hf O Hf Hf Hf O O O O O O O O O Hf Sn Sn O O O O O O O Na Na O O O Sn O O Sn O Sn Sn", "tags": "111011110011111000011110100010110000011011011000010000010010110001100001212121212122212122111222111222212211211212212212111122111111212212212211111111111111111111111", "positions_angstrom": [[3.171, 6.291, 12.666], [2.53, 10.191, 10.479], [10.365, 4.22, 12.39], [6.349, 4.383, 5.81], [7.024, 8.808, 9.482], [3.558, 7.463, 11.688], [10.845, 4.1, 13.954], [5.126, 7.377, 11.281], [3.03, 7.819, 6.163], [0.044, 4.913, 8.541], [10.168, 0.204, 10.092], [10.852, 2.555, 14.452], [3.5, 8.909, 12.469], [5.934, 4.904, 11.469], [2.306, 9.992, 12.079], [4.617, 9.996, 6.331], [5.6, 1.878, 5.817], [1.66, 4.864, 8.597], [2.139, 3.711, 7.565], [2.54, 7.604, 10.435], [8.038, 9.398, 11.802], [5.443, 3.387, 11.727], [2.467, 8.908, 9.458], [7.954, 4.515, 6.075], [6.246, 6.3, 10.78], [3.749, 8.804, 8.512], [10.024, 2.492, 7.496], [2.183, 3.877, 5.944], [5.883, 2.559, 10.383], [4.959, 3.397, 7.89], [1.269, 2.458, 11.06], [10.222, 2.965, 11.353], [3.728, 3.622, 5.514], [8.817, 10.15, 6.211], [9.662, 0.844, 5.479], [1.021, 2.878, 5.349], [1.15, 9.013, 8.509], [9.39, 1.87, 12.191], [6.292, 6.329, 9.166], [2.187, 6.271, 8.002], [1.884, 4.552, 14.186], [4.457, 1.21, 16.602], [5.723, 0.973, 8.289], [9.552, 8.263, 9.852], [3.478, 2.107, 9.561], [6.803, 7.678, 8.362], [1.872, 5.429, 5.536], [10.202, 9.527, 8.993], [5.679, 7.827, 7.193], [2.54, 0.639, 13.196], [5.149, 3.364, 6.262], [10.038, 2.383, 5.868], [9.385, 9.998, 7.712], [8.171, 4.303, 7.69], [5.798, 0.552, 6.707], [3.814, 3.297, 11.825], [9.48, 3.697, 8.438], [8.848, 3.365, 5.329], [2.352, 4.53, 10.008], [4.233, 8.568, 6.998], [8.13, 8.327, 10.611], [9.359, 3.256, 9.994], [7.244, 10.468, 6.328], [8.555, 5.945, 5.558], [9.135, 7.288, 6.278], [6.853, 5.115, 15.522], [5.016, 2.241, 9.035], [8.223, 7.359, 7.636], [0.26, 7.228, 6.455], [1.817, 6.752, 6.491], [8.934, 8.699, 5.476], [2.712, 3.066, 10.643], [1.581, 1.169, 23.129], [5.474, 4.685, 19.417], [4.176, 2.92, 22.044], [8.201, 7.697, 18.967], [9.424, 6.42, 22.021], [7.97, 2.51, 15.908], [3.059, 4.668, 21.748], [5.037, 7.6, 17.516], [8.304, 4.67, 21.736], [3.192, 6.458, 17.719], [5.546, 2.924, 23.517], [7.989, 9.914, 23.554], [6.841, 1.168, 23.14], [0.824, 9.405, 12.408], [4.177, 6.421, 22.041], [8.548, 2.973, 18.128], [9.422, 9.919, 22.02], [2.733, 2.917, 23.565], [3.118, 1.535, 17.463], [9.635, 6.542, 19.941], [4.132, 0.019, 15.561], [6.841, 4.669, 23.137], [10.791, 2.919, 23.496], [1.585, 4.667, 23.131], [1.61, 3.104, 19.28], [6.774, 9.197, 19.223], [0.733, 0.122, 15.938], [5.586, 1.176, 21.558], [5.586, 8.17, 21.557], [7.99, 6.42, 23.552], [2.732, 6.42, 23.558], [2.335, 8.237, 15.028], [8.305, 8.169, 21.733], [10.833, 1.173, 21.539], [7.977, 7.292, 16.891], [9.406, 3.224, 19.902], [10.834, 8.173, 21.541], [4.188, 4.767, 17.946], [6.844, 6.225, 19.224], [6.842, 8.167, 23.136], [0.956, 8.175, 19.464], [7.989, 2.921, 23.554], [1.585, 8.171, 23.128], [4.287, 6.425, 19.947], [4.174, 9.923, 22.04], [5.545, 9.923, 23.512], [2.888, 8.274, 18.69], [2.73, 9.92, 23.561], [2.629, 1.457, 19.38], [1.591, 6.076, 16.417], [6.233, 0.99, 19.419], [4.348, 10.232, 19.905], [10.792, 6.421, 23.495], [5.545, 6.421, 23.517], [4.331, 2.661, 19.941], [4.94, 8.321, 19.397], [9.018, -0.077, 14.027], [10.052, 6.293, 16.363], [6.667, 3.102, 18.88], [10.861, 4.631, 19.466], [9.422, 2.92, 22.021], [9.884, -0.017, 18.194], [3.058, 1.172, 21.746], [10.833, 4.668, 21.543], [9.453, 9.374, 19.843], [3.06, 8.173, 21.747], [5.584, 4.674, 21.558], [8.194, 1.044, 18.884], [10.789, 9.925, 23.494], [8.305, 1.169, 21.742], [4.79, 2.582, 15.771], [9.663, 1.342, 15.406], [2.543, 6.382, 14.519], [6.062, 6.846, 15.992], [10.238, 8.136, 17.85], [4.164, 6.164, 15.632], [6.147, 2.865, 13.092], [9.894, 4.939, 14.942], [10.084, 1.869, 17.367], [1.582, 6.197, 19.068], [6.626, 8.258, 14.687], [5.846, 9.324, 12.827], [2.511, 3.454, 16.221], [5.643, 0.787, 17.586], [8.663, 10.182, 16.598], [7.688, 6.896, 11.243], [2.314, 10.141, 14.942], [1.277, -0.144, 19.108], [9.659, 4.749, 17.775], [9.686, -0.038, 12.04], [9.897, 7.604, 14.886], [6.418, 3.318, 14.986], [8.457, 8.827, 15.201]]}, "run_times": ["melt and quench of 2 cells with the learned potential PET-MAD, 64 runs (165 atoms): 2,116 to 9,102 s each on 4 vCPUs (AMD EPYC, Intel Xeon).", "r²SCAN relaxation, 128 runs (165 atoms): 138 to 1,027 s each on 16 vCPUs (AMD EPYC, Intel Xeon).", "HSE06 single point, 4 runs (165 atoms): 750 to 912 s each on 16 vCPUs (Intel Xeon)."]}